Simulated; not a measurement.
{"material": "amorphous SiO₂/largely crystalline HfO₂ with an oxide layer of 50% Mg and 50% Sc, at 10.9×10¹⁴ cations/cm²", "family": "thinner and thicker dipole layers between amorphous silica and largely crystalline hafnia", "design": {"dopant": "Sc", "codopant": "Mg", "share": 50, "cations": 12}, "added_cations_1e14_per_cm2": {"Mg": 5.44, "Sc": 5.44}, "method": "Learned potentials made this structure. NEP89 quenched the two films, and PET-MAD relaxed them, and then, with every mass set to 25 u, melted the middle of the stack at 5000 K, held it at 3200 K for 4.5 ps, cooled it to 1400 K in 9 ps and then to 100 K, and relaxed it. r²SCAN at 500 eV (PAW, Γ point, dipole correction) then relaxed it for up to 12 steps, towards 0.12 eV/Å. Atoms tagged 0 stayed where the potentials put them, and those tagged 2 moved as one body. The undoped stacks' and crystalline oxides' values were calculated beforehand in the DFT code, with the same PAW files. A threshold shift is the vacuum step of a blank, which is the same stack with a layer of HfO₂, less this stack's. The blank's layer has as many cations as this one. What HSE06 adds to the blank is taken from a blank with eight. No cell was tested for whether bonds still join the silica to the hafnia.", "check_against_measurements": "At this dose the method failed its check. With La, Al and Y, mean shifts from the blank were 0.37 V off, where predicting no shift gives 0.29, though the three came out in the measured order. From the stack with no layer, which wasn't the check's zero, they were 0.20 V off. The measured values were interpolated or scaled from other doses, and the other elements and quantities are unchecked at this one. Measured with Mg alone, in other stacks: −0.2 V (Ritzenthaler et al., ICICDT 2015) and −0.5 V (Sato et al., VLSI Symposium 2008), both at unknown doses. Measured with Sc alone, in other stacks: −0.05 V for a whole film of its oxide, with fixed charge taken out (Adachi et al., ECS Transactions 11(4), 157, 2007).", "limits": "There is no silicon channel, gate metal or fixed charge, and the layer was put at the interface by hand. The potentials have no explicit long-range electrostatics. PET-MAD's energies favour large dipoles more than r²SCAN's do, so it probably exaggerates differences between layers. The slab's free faces can set its gap. The melt's height is fixed by an assumed volume for each oxide, which the added thickness mostly repeats.", "note": "This is one small glass. Its step scatters from glass to glass by 0.6 to 1.2 V, depending on the layer, so only the mean of many is a prediction. A state's shares are as the DFT code divides it among the atoms, and another division would give other shares.", "zero_of_the_shifts": "The blank only adds HfO₂ to HfO₂, which should shift nothing, yet its vacuum step lies 0.41 ± 0.05 V from that of the stack with no layer, for an unknown cause. So the zero of these shifts is unsure by about that much, and those from the blank were mostly more negative than the measured ones.", "threshold_shift_of_all_cells_V": {"mean": -0.558, "standard_error": 0.078, "cells": 127, "mean_from_the_stack_with_no_layer": -0.146}, "r2SCAN": {"vacuum_step_hafnia_less_silica_eV": -1.747, "slab_gap_eV": 3.672, "highest_filled_state_shares": {"O": 0.94, "Si": 0.04, "Hf": 0.01, "Sc": 0.0, "Mg": 0.01}, "lowest_empty_state_shares": {"O": 0.41, "Si": 0.0, "Hf": 0.49, "Sc": 0.08, "Mg": 0.02}, "threshold_shift_V": -0.099, "largest_force_left_eV_per_angstrom": 0.085, "dopants": {"Mg": {"effective_coordination_number": 3.95, "oxygen_bond_angstrom": 2.033, "share_of_its_oxygens_on_Si": 0.45, "share_of_its_oxygens_on_Hf": 0.68}, "Sc": {"effective_coordination_number": 4.59, "oxygen_bond_angstrom": 2.057, "share_of_its_oxygens_on_Si": 0.42, "share_of_its_oxygens_on_Hf": 0.58}}, "Si_O_Si_bridges": 40, "oxygens_on_one_Si": 16, "O_O_bonds": 0}, "structure_from_the_learned_potentials": {"cell_angstrom": [10.5, 10.5, 29.0], "elements": "O O Si O O O O Si Si O O Si O O O Si O O Si Si Si O O Si O O O Si O O Si Si O O O O O Si Si O O O Si Si O O Si O O Si O O O O O O O O O Si O Si Si O O O O Si Si O O Si O Hf O Hf O Hf Hf O O Hf Hf O O O O Hf O O O O O O O Hf O Hf O Hf O Hf O O Hf O O Hf O O O Hf O Hf O O O O O Hf O O O Hf O O O O Hf Hf O Hf Hf Hf O O O Hf O O O O O Hf Sc O Mg Mg O O Sc O O O O O Sc O Sc O Mg O Sc Mg O O Mg Sc O Mg O", "tags": "011101000101001110010010000011001100010010101110111010100001101011110111112211121121222211222112111112122111222222221111121112121221121222211222111111111111111111111111111", "positions_angstrom": [[2.293, 9.936, 6.992], [6.782, 10.067, 10.744], [7.1, 7.63, 15.893], [7.195, 7.525, 12.372], [10.026, 10.475, 7.197], [0.271, 6.548, 9.63], [7.614, 9.796, 5.888], [3.198, 8.731, 6.397], [0.568, 2.601, 8.465], [3.271, 2.783, 13.105], [9.346, 1.275, 5.1], [2.233, 3.62, 12.13], [1.461, 1.271, 8.472], [9.196, 4.045, 5.231], [3.118, 4.418, 10.97], [6.605, 6.809, 9.393], [2.003, 9.271, 11.75], [6.15, 9.936, 8.044], [1.002, 10.329, 7.891], [9.454, 7.064, 10.441], [3.392, 6.002, 7.273], [3.493, 7.612, 7.55], [8.988, 5.86, 11.465], [0.441, 7.893, 5.597], [5.853, 1.203, 6.082], [0.282, 7.858, 7.238], [1.754, 5.787, 7.34], [6.083, 5.442, 6.539], [5.559, 8.002, 9.668], [5.543, 2.032, 11.187], [0.398, 6.431, 8.049], [9.341, 2.633, 6.02], [8.177, 7.316, 9.459], [3.643, 2.474, 9.367], [2.081, 8.043, 5.325], [0.166, 2.857, 6.923], [4.703, 9.292, 5.915], [3.028, 3.931, 9.391], [6.062, 10.117, 6.427], [10.09, 9.16, 5.016], [8.812, 3.683, 14.854], [6.029, 2.026, 8.543], [7.348, 6.043, 11.9], [9.2, 10.286, 5.792], [0.938, 9.438, 9.276], [1.472, 3.846, 8.969], [10.384, 1.988, 11.124], [9.614, 5.577, 7.453], [9.468, 2.592, 12.309], [4.965, 1.66, 9.72], [9.917, 2.427, 9.619], [6.267, 6.156, 7.982], [7.108, 4.824, 12.903], [4.55, 5.86, 6.072], [1.405, 2.478, 11.358], [10.116, 6.56, 5.085], [7.469, 5.895, 5.766], [5.995, 3.833, 6.543], [8.076, 2.392, 7.0], [5.788, 9.606, 9.583], [7.766, 7.34, 17.422], [9.087, 5.544, 5.876], [3.84, 3.016, 14.626], [3.85, 4.76, 8.243], [10.435, 0.386, 11.296], [3.095, 7.619, 13.592], [8.259, 8.122, 14.985], [0.662, 9.513, 10.864], [6.465, 2.39, 7.025], [2.694, 3.433, 15.718], [9.927, 8.439, 11.176], [2.926, 9.192, 13.125], [6.368, 4.632, 20.302], [8.248, 0.75, 19.781], [4.629, 0.585, 21.975], [8.121, 1.847, 23.554], [9.917, 1.072, 15.462], [1.109, 6.446, 19.984], [8.637, 1.701, 13.893], [6.367, 2.998, 23.983], [4.636, 4.456, 18.33], [6.488, 8.699, 18.434], [9.867, 4.432, 22.451], [0.18, 5.64, 15.347], [4.628, 5.835, 21.969], [9.874, 0.556, 23.928], [1.118, 0.59, 21.97], [4.623, 7.094, 23.551], [10.354, 7.129, 13.361], [2.76, 0.31, 16.702], [9.877, 8.248, 23.981], [8.124, 8.563, 22.168], [4.626, 8.562, 22.162], [6.386, 9.84, 20.272], [1.188, 5.352, 18.387], [4.622, 1.847, 23.554], [6.438, 1.861, 20.136], [4.48, 5.734, 19.782], [0.289, 8.458, 16.183], [6.371, 3.274, 18.574], [1.28, 4.582, 12.968], [1.119, 1.847, 23.552], [2.896, 10.071, 20.29], [1.118, 3.314, 22.161], [1.12, 7.098, 23.548], [0.918, 9.775, 18.2], [6.205, 6.35, 15.381], [1.217, 7.384, 14.743], [6.378, 0.556, 23.925], [4.621, 3.309, 22.159], [2.87, 5.805, 23.913], [9.874, 9.684, 22.454], [8.117, 5.84, 21.97], [2.87, 4.428, 22.448], [8.118, 3.313, 22.163], [1.113, 5.838, 21.968], [6.788, 3.405, 16.584], [2.662, 4.696, 20.364], [9.79, 7.191, 19.432], [0.903, 10.343, 16.044], [4.923, 1.737, 18.152], [2.871, 8.245, 23.979], [0.434, 3.18, 17.401], [4.821, 0.596, 19.845], [10.022, 4.756, 20.368], [6.372, 5.805, 23.927], [9.839, 9.937, 20.418], [6.371, 8.246, 23.984], [1.013, 0.422, 19.868], [6.377, 9.68, 22.456], [8.129, 0.589, 21.972], [0.843, 3.49, 19.327], [8.127, 5.915, 19.708], [6.37, 4.432, 22.453], [4.481, 1.764, 15.393], [9.869, 2.999, 23.981], [2.871, 0.556, 23.921], [8.123, 7.095, 23.555], [2.87, 2.996, 23.979], [4.486, 0.092, 9.764], [10.122, 1.926, 19.838], [1.123, 8.564, 22.157], [9.868, 5.806, 23.923], [2.874, 9.68, 22.454], [8.928, 3.145, 16.899], [4.674, 9.655, 18.328], [4.726, 10.439, 16.188], [9.577, 8.407, 17.83], [5.99, 8.818, 16.344], [8.182, 9.747, 18.399], [1.522, 4.892, 16.474], [8.015, 10.449, 13.23], [2.935, 7.232, 19.466], [8.185, 4.552, 18.36], [1.783, 9.59, 14.338], [6.209, 7.02, 19.525], [3.232, 2.174, 17.274], [6.455, 5.679, 10.566], [6.802, 4.364, 14.941], [2.678, 6.397, 15.86], [8.655, 8.529, 13.166], [6.719, 2.208, 13.635], [9.978, 5.137, 13.515], [5.727, 3.47, 12.425], [2.26, 2.009, 19.162], [4.316, 10.0, 13.149], [4.287, 6.353, 14.732], [6.136, 0.349, 12.433], [8.048, 1.919, 18.175], [2.847, 8.992, 18.553], [4.798, 4.317, 14.289]]}, "structure_after_r2SCAN": {"cell_angstrom": [10.5, 10.5, 29.0], "elements": "O O Si O O O O Si Si O O Si O O O Si O O Si Si Si O O Si O O O Si O O Si Si O O O O O Si Si O O O Si Si O O Si O O Si O O O O O O O O O Si O Si Si O O O O Si Si O O Si O Hf O Hf O Hf Hf O O Hf Hf O O O O Hf O O O O O O O Hf O Hf O Hf O Hf O O Hf O O Hf O O O Hf O Hf O O O O O Hf O O O Hf O O O O Hf Hf O Hf Hf Hf O O O Hf O O O O O Hf Sc O Mg Mg O O Sc O O O O O Sc O Sc O Mg O Sc Mg O O Mg Sc O Mg O", "tags": "011101000101001110010010000011001100010010101110111010100001101011110111112211121121222211222112111112122111222222221111121112121221121222211222111111111111111111111111111", "positions_angstrom": [[2.293, 9.936, 6.992], [6.763, 10.104, 10.751], [6.999, 7.789, 15.927], [7.168, 7.594, 12.386], [10.026, 10.475, 7.197], [0.254, 6.554, 9.63], [7.614, 9.796, 5.888], [3.198, 8.731, 6.397], [0.568, 2.601, 8.465], [3.204, 2.885, 13.123], [9.346, 1.275, 5.1], [2.169, 3.709, 12.135], [1.461, 1.271, 8.472], [9.196, 4.045, 5.231], [3.078, 4.463, 10.963], [6.595, 6.838, 9.378], [1.958, 9.348, 11.745], [6.15, 9.936, 8.044], [1.002, 10.329, 7.891], [9.441, 7.106, 10.422], [3.392, 6.002, 7.273], [3.493, 7.612, 7.55], [8.964, 5.931, 11.478], [0.441, 7.893, 5.597], [5.853, 1.203, 6.082], [0.282, 7.858, 7.238], [1.754, 5.787, 7.34], [6.083, 5.442, 6.539], [5.548, 8.026, 9.661], [5.518, 2.08, 11.181], [0.398, 6.431, 8.049], [9.341, 2.633, 6.02], [8.164, 7.344, 9.441], [3.627, 2.49, 9.376], [2.081, 8.043, 5.325], [0.166, 2.857, 6.923], [4.703, 9.292, 5.915], [3.014, 3.947, 9.393], [6.062, 10.117, 6.427], [10.09, 9.16, 5.016], [8.729, 3.833, 14.838], [6.029, 2.026, 8.543], [7.319, 6.119, 11.898], [9.2, 10.286, 5.792], [0.939, 9.442, 9.267], [1.467, 3.851, 8.959], [10.336, 2.035, 11.12], [9.614, 5.577, 7.453], [9.39, 2.628, 12.285], [4.954, 1.682, 9.713], [9.901, 2.46, 9.604], [6.267, 6.156, 7.982], [7.062, 4.906, 12.898], [4.55, 5.86, 6.072], [1.344, 2.547, 11.391], [10.116, 6.56, 5.085], [7.469, 5.895, 5.766], [5.995, 3.833, 6.543], [8.076, 2.392, 7.0], [5.782, 9.629, 9.585], [7.656, 7.518, 17.468], [9.087, 5.544, 5.876], [3.768, 3.178, 14.632], [3.85, 4.76, 8.243], [10.399, 0.433, 11.264], [3.022, 7.755, 13.609], [8.165, 8.284, 15.026], [0.63, 9.562, 10.843], [6.465, 2.39, 7.025], [2.607, 3.606, 15.704], [9.905, 8.485, 11.135], [2.865, 9.318, 13.122], [6.279, 4.867, 20.3], [8.138, 0.971, 19.782], [4.521, 0.853, 21.976], [8.013, 2.115, 23.555], [9.833, 1.227, 15.473], [1.015, 6.675, 19.966], [8.547, 1.828, 13.894], [6.259, 3.266, 23.984], [4.555, 4.703, 18.329], [6.38, 8.911, 18.457], [9.759, 4.701, 22.452], [0.098, 5.81, 15.352], [4.52, 6.103, 21.97], [9.766, 0.825, 23.929], [1.01, 0.859, 21.971], [4.515, 7.363, 23.552], [10.28, 7.285, 13.376], [2.674, 0.49, 16.719], [9.769, 8.516, 23.982], [8.016, 8.831, 22.169], [4.518, 8.83, 22.163], [6.28, 10.078, 20.279], [1.08, 5.573, 18.375], [4.514, 2.115, 23.555], [6.332, 2.101, 20.15], [4.38, 5.972, 19.776], [0.222, 8.638, 16.183], [6.281, 3.5, 18.584], [1.223, 4.692, 12.961], [1.011, 2.116, 23.554], [2.79, 10.315, 20.286], [1.01, 3.583, 22.162], [1.012, 7.366, 23.549], [0.802, 10.021, 18.196], [6.118, 6.508, 15.397], [1.148, 7.552, 14.748], [6.27, 0.825, 23.926], [4.513, 3.577, 22.16], [2.762, 6.073, 23.914], [9.766, 9.953, 22.455], [8.009, 6.109, 21.972], [2.762, 4.696, 22.45], [8.01, 3.582, 22.164], [1.004, 6.106, 21.969], [6.712, 3.614, 16.597], [2.553, 4.952, 20.365], [9.699, 7.42, 19.421], [0.827, 10.513, 16.03], [4.811, 1.971, 18.165], [2.763, 8.513, 23.98], [0.339, 3.383, 17.402], [4.72, 0.835, 19.85], [9.92, 5.004, 20.369], [6.264, 6.074, 23.928], [9.738, 10.183, 20.421], [6.263, 8.515, 23.985], [0.905, 0.666, 19.863], [6.269, 9.949, 22.458], [8.021, 0.858, 21.973], [0.726, 3.724, 19.325], [8.041, 6.138, 19.678], [6.262, 4.7, 22.454], [4.417, 1.95, 15.427], [9.761, 3.267, 23.982], [2.763, 0.824, 23.922], [8.015, 7.363, 23.556], [2.762, 3.265, 23.98], [4.481, 0.114, 9.758], [10.006, 2.167, 19.838], [1.015, 8.833, 22.158], [9.76, 6.075, 23.924], [2.766, 9.949, 22.455], [8.834, 3.322, 16.882], [4.583, 9.894, 18.331], [4.665, 10.646, 16.259], [9.468, 8.632, 17.817], [5.89, 8.981, 16.37], [8.069, 9.955, 18.409], [1.441, 5.071, 16.478], [7.959, 10.563, 13.246], [2.834, 7.47, 19.44], [8.112, 4.751, 18.367], [1.729, 9.756, 14.327], [6.085, 7.252, 19.547], [3.117, 2.367, 17.275], [6.442, 5.729, 10.566], [6.716, 4.519, 14.926], [2.598, 6.572, 15.878], [8.588, 8.634, 13.196], [6.635, 2.318, 13.645], [9.925, 5.28, 13.526], [5.696, 3.55, 12.389], [2.151, 2.254, 19.166], [4.259, 10.116, 13.121], [4.201, 6.498, 14.736], [6.094, 0.423, 12.422], [7.94, 2.114, 18.173], [2.747, 9.242, 18.539], [4.714, 4.478, 14.276]]}, "run_times": ["melt and quench of 2 cells with the learned potential PET-MAD, 64 runs (171 atoms): 2,186 to 6,576 s each on 4 vCPUs (AMD EPYC, Intel Xeon).", "r²SCAN relaxation, 127 runs (171 atoms): 106 to 808 s each on 16 vCPUs (AMD EPYC, Intel Xeon).", "HSE06 single point, 4 runs (171 atoms): 643 to 748 s each on 16 vCPUs (AMD EPYC)."]}